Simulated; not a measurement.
{"material": "amorphous SiO₂/largely crystalline HfO₂ with an oxide layer of 75% Tc and 25% Te", "family": "dipole layers between amorphous silica and largely crystalline hafnia", "design": {"dopant": "Te", "codopant": "Tc", "share": 75}, "added_cations_1e14_per_cm2": {"Tc": 5.44, "Te": 1.81}, "method": "Learned potentials made this structure. NEP89 quenched the two films, and PET-MAD relaxed them, and then, with every mass set to 25 u, melted the middle of the stack at 5000 K, held it at 3200 K for 4.5 ps, cooled it to 1400 K in 9 ps and then to 100 K, and relaxed it. r²SCAN at 500 eV (PAW, Γ point, dipole correction) then relaxed it for up to 12 steps, towards 0.12 eV/Å. Atoms tagged 0 stayed where the potentials put them, and those tagged 2 moved as one body. The undoped stacks' and crystalline oxides' values were calculated beforehand in the DFT code, with the same PAW files. A threshold shift is the vacuum step of a blank, which is the same stack with a layer of HfO₂, less this stack's. In trials with Tc alone, no chain of bonds joined the silica to the hafnia in 8 of 11 cells. The shift of such a cell is that of two separate faces with the oxide between them, and not of a bonded gate stack.", "check_against_measurements": "This method missed its check: for six elements, differences between mean shifts were 0.32 V off, where 0.25 was allowed and predicting no change gives 0.44. That supports a large change's direction, and not its size. The other quantities are unchecked. No measured shift was compared for Tc. No measured shift was compared for Te.", "limits": "There is no silicon channel, gate metal or fixed charge, and the layer was put at the interface by hand. The potentials have no explicit long-range electrostatics. PET-MAD's energies favour large dipoles more than r²SCAN's do, so it probably exaggerates differences between layers. The slab's free faces can set its gap. The melt's height is fixed by an assumed volume for each oxide, which the added thickness mostly repeats.", "note": "This is one small glass. Its step scatters from glass to glass by 0.6 to 1.2 V, depending on the layer, so only the mean of many is a prediction. A state's shares are as the DFT code divides it among the atoms, and another division would give other shares.", "zero_of_the_shifts": "The blank only adds HfO₂ to HfO₂, which should shift nothing, yet its vacuum step lies 0.26 ± 0.05 V from that of the stack with no layer, for an unknown cause. So the zero of these shifts is unsure by about that much, and those from the blank were mostly more negative than the measured ones.", "r2SCAN": {"vacuum_step_hafnia_less_silica_eV": -0.805, "slab_gap_eV": 1.166, "highest_filled_state_shares": {"O": 0.95, "Si": 0.0, "Hf": 0.04, "Tc": 0.0, "Te": 0.0}, "lowest_empty_state_shares": {"O": 0.46, "Si": 0.0, "Hf": 0.03, "Tc": 0.51, "Te": 0.0}, "threshold_shift_V": -0.533, "largest_force_left_eV_per_angstrom": 0.118, "dopants": {"Tc": {"effective_coordination_number": 3.89, "oxygen_bond_angstrom": 1.723, "share_of_its_oxygens_on_Si": 0.12, "share_of_its_oxygens_on_Hf": 0.44}, "Te": {"effective_coordination_number": 3.42, "oxygen_bond_angstrom": 1.942, "share_of_its_oxygens_on_Si": 0.17, "share_of_its_oxygens_on_Hf": 0.67}}, "Si_O_Si_bridges": 46, "oxygens_on_one_Si": 4, "O_O_bonds": 0}, "structure_from_the_learned_potentials": {"cell_angstrom": [10.5, 10.5, 32.0], "elements": "O Si O O O O Si O O O Si O O O Si O O Si O Si O Si O O O Si O Si Si O Si Si O O O O Si O O O O O Si O O O O O Si Si Si Si O O O O O O O O Si O O Si Si Si O O Si O Si O Hf O O O Hf Hf Hf O O O Hf Hf O O O Hf Hf O O Hf O O O O Hf O O Hf Hf Hf O O O O O O Hf O Hf O O O O O Hf O Hf Hf O Hf O Hf O O O O O O Hf O Hf O O O O O Hf Hf O O O O O O O Tc O O O O Tc O O O O O Te O Tc Tc O O Te O O O O O O O O O O Tc Tc", "tags": "101011110110010110111010100010111101110000100001001010100100000101101100222222211122122112121111122112221122211121212121212121212211221212111211111111111111111111111111111111111", "positions_angstrom": [[7.74, 2.359, 13.601], [9.276, 6.598, 8.896], [1.348, 10.255, 10.496], [2.996, 5.014, 5.179], [8.308, 2.623, 10.901], [8.218, 8.558, 12.141], [10.46, 5.115, 12.439], [9.763, 0.173, 12.37], [1.563, 6.036, 6.91], [8.563, 6.431, 10.336], [0.067, 0.624, 11.011], [9.256, 2.443, 7.463], [2.486, 1.594, 8.903], [7.516, 10.424, 14.002], [8.118, 1.306, 7.352], [9.452, 0.505, 9.847], [4.239, 5.193, 12.376], [5.619, 5.34, 8.45], [0.588, 2.156, 11.092], [2.763, 0.322, 9.904], [9.333, 4.039, 12.892], [3.418, 9.474, 7.433], [3.319, 2.978, 13.477], [8.483, 7.932, 8.377], [7.636, 1.684, 16.138], [4.455, 5.193, 5.882], [5.246, 6.572, 5.519], [1.819, 4.564, 6.246], [7.042, 1.366, 14.627], [4.248, 5.209, 7.54], [3.938, 2.298, 14.833], [1.023, 3.53, 10.329], [1.494, 4.928, 13.054], [0.186, 4.813, 10.861], [0.328, 7.123, 8.842], [6.726, 6.504, 12.14], [8.207, 10.103, 12.544], [2.544, 3.761, 10.938], [0.644, 3.569, 8.75], [4.739, 2.2, 7.596], [10.146, 8.079, 6.468], [4.772, 8.794, 6.857], [8.274, 6.993, 11.835], [6.522, 4.073, 7.931], [7.016, 1.912, 6.318], [3.622, 9.763, 9.036], [6.17, 6.789, 7.978], [7.288, 0.312, 11.367], [5.922, 2.996, 6.84], [5.887, 7.631, 6.604], [8.013, 1.185, 10.208], [8.675, 8.676, 6.952], [5.44, 1.708, 14.637], [8.685, 10.321, 7.001], [3.658, 0.514, 11.273], [0.257, 4.085, 6.143], [2.465, 3.141, 6.767], [9.629, 6.5, 12.641], [2.119, 8.528, 7.286], [7.323, 1.287, 8.767], [10.026, 3.853, 7.596], [3.101, 0.407, 6.7], [5.366, 3.873, 5.58], [5.719, 5.302, 11.659], [0.922, 7.451, 7.349], [8.007, 3.298, 12.347], [6.582, 4.018, 12.109], [9.201, 5.213, 7.997], [2.902, 4.233, 12.476], [5.456, 5.327, 10.051], [3.167, 1.871, 7.448], [7.318, 8.254, 6.114], [9.703, 2.308, 25.292], [8.348, 9.311, 26.752], [3.097, 5.807, 26.762], [8.347, 5.807, 26.754], [9.716, 5.806, 25.285], [7.046, 4.055, 26.391], [9.715, 9.309, 25.283], [10.206, 5.678, 23.174], [0.672, 0.856, 20.302], [3.6, 8.85, 20.513], [1.801, 7.557, 26.392], [7.052, 7.558, 26.383], [1.675, 1.899, 22.728], [8.289, 0.571, 24.802], [5.898, 2.31, 26.82], [1.734, 9.574, 20.047], [10.494, 7.517, 22.3], [3.039, 4.05, 24.811], [3.096, 0.934, 15.321], [1.793, 0.559, 26.399], [0.086, 8.488, 20.357], [10.365, 3.312, 20.916], [8.497, 7.522, 21.652], [5.012, 7.798, 18.5], [3.367, 0.729, 22.606], [0.645, 2.308, 26.821], [5.568, 4.055, 25.007], [3.71, 7.598, 22.397], [0.71, 3.883, 22.76], [4.463, 5.808, 25.289], [0.32, 4.055, 25.009], [5.908, 5.813, 26.812], [9.85, 2.361, 23.233], [1.788, 9.934, 22.057], [3.052, 7.56, 24.808], [5.567, 0.562, 25.007], [4.451, 2.309, 25.298], [7.041, 5.303, 22.682], [5.65, 9.236, 19.97], [4.475, 5.813, 23.153], [5.909, 9.306, 26.813], [4.156, 9.396, 23.227], [5.578, 7.559, 24.995], [5.395, 0.364, 18.918], [7.046, 0.56, 26.39], [3.165, 2.769, 18.538], [4.463, 9.309, 25.291], [1.758, 2.708, 20.15], [3.089, 2.31, 26.78], [4.881, 2.185, 19.382], [8.29, 4.049, 24.803], [5.481, 4.059, 22.64], [0.656, 5.811, 26.816], [5.769, 0.354, 21.572], [3.097, 9.311, 26.763], [4.39, 2.369, 23.215], [0.319, 0.562, 25.008], [3.038, 0.571, 24.812], [7.075, 7.24, 22.909], [6.989, 9.45, 23.416], [1.794, 4.055, 26.398], [8.34, 2.31, 26.771], [3.349, 1.378, 20.646], [0.33, 7.558, 24.999], [7.987, 5.692, 18.968], [8.303, 7.56, 24.798], [0.102, 0.651, 22.328], [8.917, 7.471, 19.501], [10.01, 9.32, 23.174], [0.655, 9.305, 26.814], [2.233, 4.053, 21.483], [6.903, 2.206, 23.196], [3.789, 3.308, 16.077], [9.186, 8.267, 14.874], [2.108, 9.677, 13.363], [3.654, 6.792, 18.945], [1.178, 2.638, 16.294], [1.889, 5.209, 16.184], [8.883, 3.115, 18.549], [4.837, 9.55, 13.477], [7.108, 0.553, 22.734], [6.12, 3.094, 18.018], [0.511, 10.263, 15.81], [1.214, 4.083, 18.542], [7.451, 8.754, 19.447], [10.024, 5.854, 20.428], [7.673, 3.421, 17.095], [7.372, 6.644, 16.165], [9.006, 7.067, 16.036], [3.518, 9.552, 12.446], [2.696, 8.701, 15.97], [3.729, 5.423, 17.95], [8.769, 4.402, 20.236], [2.138, 7.587, 18.716], [8.49, 0.546, 21.703], [1.871, 7.14, 22.068], [3.497, 8.109, 11.59], [9.654, 7.688, 17.605], [9.846, 5.674, 15.553], [5.518, 3.414, 20.814], [2.131, 10.384, 18.03], [5.708, 7.853, 21.626], [3.851, 6.178, 20.527], [2.136, 3.802, 17.046], [2.106, 10.232, 16.275]]}, "structure_after_r2SCAN": {"cell_angstrom": [10.5, 10.5, 32.0], "elements": "O Si O O O O Si O O O Si O O O Si O O Si O Si O Si O O O Si O Si Si O Si Si O O O O Si O O O O O Si O O O O O Si Si Si Si O O O O O O O O Si O O Si Si Si O O Si O Si O Hf O O O Hf Hf Hf O O O Hf Hf O O O Hf Hf O O Hf O O O O Hf O O Hf Hf Hf O O O O O O Hf O Hf O O O O O Hf O Hf Hf O Hf O Hf O O O O O O Hf O Hf O O O O O Hf Hf O O O O O O O Tc O O O O Tc O O O O O Te O Tc Tc O O Te O O O O O O O O O O Tc Tc", "tags": "101011110110010110111010100010111101110000100001001010100100000101101100222222211122122112121111122112221122211121212121212121212211221212111211111111111111111111111111111111111", "positions_angstrom": [[7.843, 2.338, 13.5], [9.276, 6.598, 8.896], [1.375, 10.293, 10.506], [2.996, 5.014, 5.179], [8.317, 2.721, 10.829], [8.23, 8.61, 12.009], [10.484, 5.178, 12.376], [9.808, 0.196, 12.348], [1.563, 6.036, 6.91], [8.534, 6.41, 10.31], [0.107, 0.679, 11.006], [9.256, 2.443, 7.463], [2.486, 1.594, 8.903], [7.56, 10.424, 13.956], [8.118, 1.306, 7.352], [9.498, 0.597, 9.832], [4.254, 5.265, 12.342], [5.619, 5.34, 8.45], [0.637, 2.209, 11.116], [2.786, 0.333, 9.905], [9.349, 4.119, 12.834], [3.418, 9.474, 7.433], [3.348, 2.989, 13.281], [8.483, 7.932, 8.377], [7.628, 1.716, 16.032], [4.455, 5.193, 5.882], [5.246, 6.572, 5.519], [1.819, 4.564, 6.246], [7.085, 1.384, 14.523], [4.248, 5.209, 7.54], [3.956, 2.242, 14.593], [1.042, 3.571, 10.31], [1.524, 4.988, 12.963], [0.195, 4.859, 10.803], [0.328, 7.123, 8.842], [6.754, 6.542, 12.142], [8.252, 10.131, 12.501], [2.575, 3.845, 10.837], [0.644, 3.569, 8.75], [4.739, 2.2, 7.596], [10.146, 8.079, 6.468], [4.772, 8.794, 6.857], [8.287, 7.034, 11.788], [6.522, 4.073, 7.931], [7.016, 1.912, 6.318], [3.622, 9.763, 9.036], [6.17, 6.789, 7.978], [7.337, 0.387, 11.354], [5.922, 2.996, 6.84], [5.887, 7.631, 6.604], [8.05, 1.256, 10.192], [8.675, 8.676, 6.952], [5.489, 1.749, 14.44], [8.685, 10.321, 7.001], [3.725, 0.456, 11.266], [0.257, 4.085, 6.143], [2.465, 3.141, 6.767], [9.672, 6.572, 12.557], [2.119, 8.528, 7.286], [7.323, 1.287, 8.767], [10.026, 3.853, 7.596], [3.101, 0.407, 6.7], [5.366, 3.873, 5.58], [5.743, 5.347, 11.655], [0.922, 7.451, 7.349], [8.033, 3.356, 12.299], [6.587, 4.056, 12.131], [9.201, 5.213, 7.997], [2.928, 4.299, 12.378], [5.484, 5.332, 10.048], [3.167, 1.871, 7.448], [7.318, 8.254, 6.114], [9.6, 1.988, 24.934], [8.245, 8.992, 26.395], [2.994, 5.488, 26.404], [8.244, 5.488, 26.396], [9.612, 5.487, 24.927], [6.943, 3.736, 26.033], [9.612, 8.989, 24.926], [10.134, 5.358, 22.821], [0.57, 0.656, 19.988], [3.509, 8.633, 20.133], [1.698, 7.238, 26.034], [6.95, 7.239, 26.026], [1.607, 1.607, 22.388], [8.186, 0.252, 24.444], [5.795, 1.99, 26.462], [1.634, 9.385, 19.687], [10.398, 7.187, 21.937], [2.936, 3.731, 24.453], [3.139, 0.817, 14.898], [1.69, 0.24, 26.041], [-0.035, 8.349, 20.056], [10.305, 3.182, 20.597], [8.378, 7.262, 21.314], [4.87, 7.672, 18.087], [3.308, 0.436, 22.238], [0.542, 1.988, 26.464], [5.465, 3.736, 24.649], [3.618, 7.311, 21.998], [0.669, 3.574, 22.479], [4.36, 5.489, 24.932], [0.216, 3.736, 24.651], [5.804, 5.494, 26.454], [9.773, 2.055, 22.872], [1.726, 9.682, 21.69], [2.949, 7.24, 24.45], [5.464, 0.242, 24.65], [4.348, 1.99, 24.941], [6.951, 5.03, 22.407], [5.541, 9.023, 19.625], [4.363, 5.526, 22.778], [5.806, 8.987, 26.456], [4.063, 9.08, 22.866], [5.475, 7.24, 24.638], [5.416, 0.218, 18.652], [6.943, 0.241, 26.033], [3.12, 2.701, 18.299], [4.36, 8.99, 24.934], [1.689, 2.479, 19.852], [2.986, 1.991, 26.422], [4.843, 2.026, 19.072], [8.187, 3.729, 24.445], [5.401, 3.784, 22.341], [0.553, 5.492, 26.458], [5.683, 0.074, 21.332], [2.994, 8.991, 26.406], [4.325, 2.066, 22.869], [0.216, 0.243, 24.65], [2.935, 0.252, 24.455], [6.946, 6.972, 22.559], [6.892, 9.107, 23.12], [1.692, 3.736, 26.04], [8.237, 1.99, 26.413], [3.276, 1.121, 20.283], [0.227, 7.239, 24.641], [8.042, 5.506, 18.576], [8.2, 7.241, 24.44], [0.026, 0.335, 22.006], [8.853, 7.342, 19.183], [9.942, 9.005, 22.83], [0.552, 8.986, 26.457], [2.2, 3.778, 21.208], [6.831, 1.896, 22.904], [3.698, 3.164, 15.883], [9.263, 8.267, 14.579], [2.317, 9.222, 13.1], [3.465, 6.717, 18.506], [1.237, 2.11, 16.153], [1.523, 4.762, 15.794], [8.781, 2.979, 18.356], [5.027, 9.474, 13.443], [7.048, 0.237, 22.465], [6.016, 3.092, 17.771], [0.588, 10.052, 15.403], [1.049, 3.817, 18.239], [7.341, 8.545, 19.129], [9.999, 5.739, 20.107], [7.607, 3.466, 16.942], [7.156, 7.117, 15.937], [8.836, 7.184, 15.79], [3.793, 9.395, 12.311], [2.864, 8.698, 15.753], [3.414, 5.423, 17.423], [8.749, 4.273, 19.975], [1.962, 7.58, 18.336], [8.398, 0.205, 21.408], [1.774, 6.901, 21.647], [4.035, 8.051, 11.333], [9.595, 7.748, 17.316], [9.403, 5.63, 15.404], [5.534, 3.135, 20.532], [2.107, 10.366, 17.708], [5.6, 7.562, 21.227], [3.69, 5.983, 20.033], [1.996, 3.497, 16.772], [2.144, 10.188, 15.961]]}, "run_times": ["melt and quench of 2 cells with the learned potential PET-MAD, 64 runs (177 atoms): 2,347 to 5,969 s each on 4 vCPUs (AMD EPYC, Intel Xeon).", "r²SCAN relaxation, 125 runs (177 atoms): 145 to 1,381 s each on 16 vCPUs (AMD EPYC, Intel Xeon).", "HSE06 single point, 3 runs (177 atoms): 746 to 1,164 s each on 16 vCPUs (AMD EPYC)."]}